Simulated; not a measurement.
{"formula": "MnCo8", "space_group": "I4/mmm", "property": "magnetocrystalline anisotropy and orbital moments", "method": {"name": "r²SCAN with spin–orbit coupling, in the projected form, by second variation, summed by tetrahedra, without the spins' canting", "program": "dft", "known_error": "On 20 ferromagnetic metals in our tests, given their measured structures and orders, it had the measured easy direction for 16 and the anisotropy constant within a factor of two for 10, but another order can reverse its sign. r²SCAN has no unique form for spins that can tilt. On 60 random magnets with small cells, in the DFT code but with smearing, older PAW data and coarser k-meshes, the spin–orbit part in its multicollinear form, which we trust less, differed from the projected form's by a median of 21%, and had the other sign for 6."}, "notes": ["Spin–orbit coupling is added to the collinear state by second variation. In r²SCAN the spin moments within atomic spheres are Mn 3.49, Co1 1.97, Co2 1.91 μB. The magnetic atoms are taken to be those of Mn, Co1 and Co2.", "The anisotropy is for 0 K, and includes the dipolar energy. We haven't tested the orbital moments against measurements.", "An element's sites are numbered as they come in the structure.", "The remaining notes are on the crystal's structure and ground state.", "r²SCAN puts the magnetic metals Cr, Fe and Co too low in energy beside many of their compounds, so one that has been made can seem unstable, most of all where that element is among its competing phases.", "r²SCAN can give a metal moments that are too large, or that the real one lacks, and can choose the wrong order."], "structure": {"cell": {"a": 7.516, "c": 3.552}, "sites": [["Mn", "2a", 0, 0, 0], ["Co", "8h", 0.3273, 0.3273, 0], ["Co", "8i", 0.34, 0, 0]], "relaxed_in": "r²SCAN", "starting_structure": "a calculated one from the Alexandria database"}, "values": {"anisotropy_constant_MJ_per_m3": -0.23, "anisotropy_energy_meV_per_magnetic_atom": -0.016, "easy_plane_at_right_angles_to": "c", "direction_is_clear_of_the_k_point_error": true, "field_that_turns_it_out_of_the_plane_T": 0.27, "spin_magnetisation_T": 2.1, "orbital_moments_μB": {"spins along c": {"Mn": 0.016, "Co1": 0.081, "Co2": 0.074}, "spins along a": {"Mn": 0.02, "Co1": 0.077, "Co2": 0.078}}}, "ground_state": {"method": "r²SCAN", "program": "dft", "energy_above_hull_meV_per_atom": 44, "magnetic_order": "ferromagnetic"}, "notes_on_the_results": {"notes": ["The spins lie in the plane at right angles to c. Along c they cost 0.0158 meV per magnetic atom more, so K = −0.227 MJ/m³, to within about 0.032 from the k-points and how they are summed.", "In meV per magnetic atom, the energy along a less that along c is made of −0.0171 from spin–orbit coupling in second variation with smearing, +0.0011 from removing the smearing and +0.0002 from the dipolar fields between the atoms (without a sample's shape). Half the change in each element's spin–orbit energy is Mn −0.0023, Co −0.0145. That splits what two elements cause together equally between them, and would add up to the first part if second order were exact.", "Orbital moments are means over a site's atoms, projected on orthogonalised (Löwdin) atomic orbitals, in second variation, and positive where parallel to the atom's spin.", "As a magnet it has no easy axis, and so no magnetic hardness.", "The dipolar part is summed over the spin density of the run without spin–orbit coupling. It leaves out each atom's field on itself, taking an atom to be all the points that lie nearest to it.", "In its projected form, r²SCAN sees the spin density only along the direction that is being tested, so a tilt of the spins away from that direction has no exchange field. Symmetry lets the spins cant when they lie along some of these directions. The projected form leaves out the energy of that canting, which can exceed the whole anisotropy, and reverse its sign.", "The finest k-mesh has 3,000 points. The directions' energies are summed on it by tetrahedra, which have no smearing but converge more slowly with the k-mesh. The density, the spin and orbital moments and the elements' shares have a Gaussian smearing of 0.1 eV. The PAW data and the cutoff, of 561 eV, are the defaults of the DFT code."]}, "run_times": {"this_property": ["r²SCAN single point (9 atoms, 375 k-points, spin-polarised): 18 s on 4 vCPUs (Intel Xeon).", "NumPy and SciPy, dipolar sum over the spin density: 4 s on 4 vCPUs (Intel Xeon).", "r²SCAN single point with force-theorem magnetic anisotropy, continued from the converged state (9 atoms, 375 k-points, 3,000-point k-mesh for the non-self-consistent bands, spin-polarised): 2.4 min on 4 vCPUs (Intel Xeon).", "Together these used 11 vCPU-minutes."]}}